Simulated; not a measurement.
{"title": "HF breaking the Si–O back bond of (*O)₃SiCl, with NH₃ as the proton's relay, on α-cristobalite SiO₂(101) with 4.9 Cl per nm²", "sort": "cleavage of a back bond", "process": "chemical etching, by neutral molecules or atoms in a vacuum, with no ions, light or solvent", "equation": "(*O)₃SiCl + HF(g) + NH₃(g) → (*O)₂SiClF + *OH + NH₃(g)", "notation": "A star marks an atom that is bound to the rest of the solid, a dot a dangling bond, and (g) one molecule or atom in the gas.", "surface": "α-cristobalite SiO₂(101) with 4.9 Cl per nm².", "molecules": ["HF, hydrogen fluoride", "NH₃, ammonia"], "series": [{"series": "A molecule breaks one of a surface atom's bonds (the etchant: HF; the surface: α-cristobalite SiO₂(101) with 4.9 Cl per nm²; the site: 1; the bond: to *O (a back bond); the atom's end groups: Cl; the atom's bonds to the solid: 3)", "what_changes": "the proton's relay", "here": "NH₃"}, {"series": "A molecule breaks one of a surface atom's bonds (the etchant: HF; the proton's relay: NH₃; the atom's end groups: Cl; the atom's bonds to the solid: 3; the kind of bond: one to the solid)", "what_changes": "the surface and its site, and where an atom has unlike bonds the one that breaks", "here": "α-cristobalite SiO₂(101) with 4.9 Cl per nm²; site 1; (*O)₃SiCl; bond to *O (a back bond)"}], "method": {"slab": "The slab was cut from the bulk crystal, with two sheets of tetrahedra. Its lowest layers are held at the bulk's places, and their cut bonds are capped with H. Its top was annealed with the learned potential PET-MAD-S 1.6, and r²SCAN+rVV10 then chose among several forms. For this record DFT relaxed all but the 40 held atoms of the slab's 104 (Si₃₂H₈O₅₆Cl₈), in a periodic cell of 12.86 by 12.86 Å at 99° (1.63 nm²) that is 25 Å high. The cell's sides and the held atoms' places were set beforehand, with our DFT code, another plane-wave PAW code.", "dft": "Plane-wave PAW DFT in VASP 6.6.1, with a cutoff of 500 eV, the Γ point alone, Gaussian smearing of 0.01 eV and a dipole correction. Each gas is one molecule in a box, at the same cutoff. The PAW datasets are VASP's Cl_h, F_GW_new, H_GW, N_GW_new, O_GW_new and Si, whose projectors are applied in real space on slabs. Structures were converged on r²SCAN+rVV10's own forces, to 0.03 eV/Å unless a doubt says otherwise, by our optimiser, in which a learned potential only chooses the next point. Each energy is then a single point from a fresh start, with its total moment held at a whole number. Where a closed shell on a slab had orbitals that polarise easily, or a narrow gap, a start with opposed moments was tried too, and a triplet if that won, if the gap was narrow or, in r²SCAN+rVV10, if one atom had filled and empty levels close together. A molecule with a small gap was tried at other total moments. Other methods began from r²SCAN+rVV10's moments, and on a slab kept an open shell's total. The lowest state is given, and that search can miss a lower one. The values in HSE06-D3(BJ), rev-vdW-DF2 and RPBE are such single points on r²SCAN+rVV10's structures, and not those methods' own minima or saddles. RPBE has no dispersion term, so can put a state that dispersion binds, as it does a large adsorbed molecule, far too high. Short launches in RPBE start each run, seed its spins, and print the charges of r²SCAN+rVV10's orbitals, which they then hold still. Their energies and forces, of which VASP can warn, aren't used. HSE06's exact exchange is on VASP's coarser grid (PRECFOCK = Fast), which by an estimate puts about 1% of such cases off by 0.02 to 0.05 eV, or over 10% of a small value.", "search": "Paths were searched with the potential PET-MAD (PET-MAD-S 1.6, learned from r²SCAN without spin), with D3(BJ) added. From 3 choices of reacting atoms it relaxed 164 poses with the bonds half made, tried to climb from 14 of them to saddles, and drove the bonds from 16 other starts, and found 16 paths, repeats included. 5 of the lowest paths were then tried in DFT. The record gives one that runs downhill from the gas if there is one, and otherwise the lowest, preferring those without side reactions. Each saddle has a negative curvature in DFT, and was followed down on both sides. A lower path, or another reaction altogether, may exist. Any barrier between the gas and the path's start wasn't searched for in DFT. Beside those counts, a second search from 31 new starts, with another learned potential, offered DFT two further paths. The path that is given came from it. The lowest product was also sought by a second search, from new starts. Adsorbed forms were then sought again, by 234 relaxations on PET-MAD, this time also keeping those in which a proton passes to a base. DFT relaxed none of the new forms.", "clusters": "A value “on a cluster” is the slab's in HSE06-D3(BJ), plus the named method's less HSE06-D3(BJ)'s on H9ClFNO3Si2, which is cut from each structure around the reacting atoms, with H on its 5 cut bonds. A gas is its own cluster. Those runs are PySCF's, all-electron and scalar-relativistic (X2C), with density fitting and no counterpoise correction. The functionals are in x2c-TZVPPall with added diffuse functions, and the VV10 and rVV10 terms are evaluated on densities that were converged without them. CCSD(T) is on restricted Hartree–Fock orbitals in x2c-TZVPPall, with a frozen core, and without the empty natural orbitals that MP2 and HSE06 hardly fill. MP2 adds those orbitals and the step to x2c-QZVPPall with diffuse functions, without extrapolating. Whatever the cluster leaves out, such as most of a molecule's binding by dispersion, stays the hybrid's. As a test of the cut, the change from r²SCAN+rVV10 to HSE06-D3(BJ) in the barrier differs by 0.03 eV between cluster and slab, or 5% of that value. In six steps of deposition, ωB97M-V's values on a cluster lay a mean 0.07 eV (6%) from its values on the whole slab in our DFT code, mostly binding more, and 0.19 eV (25%) for one adsorption.", "zero_point_terms": "They are harmonic, from the vibrations of 12 atoms at and around the reacting bonds, with all the others held. DFT's are from central differences of 0.03 Å, which soften the turning of an X–H, so that a free H₂'s or HF's reads up to about 200i cm⁻¹. "}, "known_errors": ["Where 17 saddles from the same search were set against experiments, mostly for small molecules on silicon and metals, r²SCAN+rVV10's energy from the gas was off by 0.38 eV on average (70% of their mean size), and too low in 16. Against seven measured activation energies of eliminations from silanes, halodisilanes and germanes in the gas, r²SCAN+rVV10 with zero-point terms was off by 0.18 eV on average (8%), and missed our mark on the changes between like reactions (0.28 eV off, or about 100% of their mean size). On those molecules ωB97M-V (7%) and CCSD(T) (5%) met our marks. The highest step of one atom's removal didn't predict the measured activation energies of eight whole etches of Si and SiO₂, and missed our mark. Three of those, all by halogens or their atoms, had a stage for which no path to a stable product was found, and the other five were off by 0.8 eV on average (about 80%). These checks, and any counts of repeated searches, are from calculations in our DFT code, another code. The quickest 26 of 28 steps that were searched afresh in both codes had the same sort of outcome, though in one a search found only a part of the path. Their r²SCAN+rVV10 barriers and other energies differed by a mean 0.018 eV (under 2%), and by at most 0.05 eV but for two reaction energies (0.13 and 0.28 eV), whose searches probably found different products. The other 2 weren't compared.", "In a random 44 steps with a whole barrier, a harder search from another seed moved that by a mean 0.04 eV (3%), and lowered no highest saddle by over 0.05 eV, but in two it found only a barrier 0.3 or 0.5 eV (5 or 48%) higher. Of eight with a partial or stray path, it lowered one by 1.05 eV (75% of those barriers' mean). Of 11 with no barrier, it gave a saddle in one. ", "Energies are electronic ones, extrapolated to no smearing, with no zero-point, thermal or entropy terms and no spin–orbit coupling. They hold for this slab and coverage, and the slab's size wasn't varied for this case.", "A lower adsorbed form may still lie nearby. "], "reacting_bonds": {"mechanism_searched": "The reacting Si atom gains F, and the O atom from which it parts gains H. The proton goes by way of NH₃, which takes it and gives up one of its own.", "site_and_mechanism": "by a relay", "bonds_to_form": ["Si81–F105", "N107–H106", "O78–H108"], "bonds_to_break": ["F105–H106", "N107–H108", "Si81–O78"]}, "outcome": "Two saddles were found on the path. The step's largest rise is from the path's start to the products apart.", "values": [{"quantity": "barrier", "definition": "The energy of saddle 2 less that of the path's start. It's the path's largest rise from a minimum to a later saddle.", "eV": {"r²SCAN+rVV10": 0.66, "CCSD(T) on a cluster": 0.82, "HSE06-D3(BJ)": 0.76, "rev-vdW-DF2": 0.66, "RPBE": 1.03, "ωB97M-V on a cluster": 0.73}, "agreement": "The slab's 3 methods with dispersion span 0.10 eV, or 15% of r²SCAN+rVV10's value.", "zero_point_term_to_add_eV": {"r²SCAN+rVV10": -0.03}}, {"quantity": "saddle's energy from the gas", "definition": "The energy of saddle 2 less that of the reactants apart. It's negative where the saddle lies below the gas's level.", "eV": {"r²SCAN+rVV10": -0.4, "CCSD(T) on a cluster": 0.01, "HSE06-D3(BJ)": -0.15, "rev-vdW-DF2": -0.28, "RPBE": 0.77, "ωB97M-V on a cluster": -0.14}, "agreement": "The slab's 3 methods with dispersion agree on the sign, and span 0.25 eV, or 62% of r²SCAN+rVV10's value. RPBE, without dispersion, has the opposite sign to r²SCAN+rVV10.", "zero_point_term_to_add_eV": {"r²SCAN+rVV10": 0.13}}, {"quantity": "reverse barrier", "definition": "The energy of saddle 2 less that of the path's end. It's the largest such rise on the way back from the path's end.", "eV": {"r²SCAN+rVV10": 0.2, "CCSD(T) on a cluster": 0.32, "HSE06-D3(BJ)": 0.22, "rev-vdW-DF2": 0.15, "RPBE": 0.3, "ωB97M-V on a cluster": 0.26}, "agreement": "The slab's 3 methods with dispersion span 0.07 eV, or 35% of r²SCAN+rVV10's value.", "zero_point_term_to_add_eV": {"r²SCAN+rVV10": -0.07}}, {"quantity": "largest rise", "definition": "Each method's own largest rise from one state to a later one, between the reactants and the products, among the states that it calculated. In r²SCAN+rVV10 it's from the path's start to the products apart. In r²SCAN+rVV10 its surface after the step lies 0.48 eV above the lowest product found, so a better way to the gas may need up to that much less.", "eV": {"r²SCAN+rVV10": 1.15, "CCSD(T) on a cluster": 1.06, "HSE06-D3(BJ)": 1.15, "rev-vdW-DF2": 1.14, "RPBE": 1.03, "ωB97M-V on a cluster": 1.07}, "agreement": "The slab's 3 methods with dispersion span 0.01 eV, or 1% of r²SCAN+rVV10's value.", "zero_point_term_to_add_eV": {"r²SCAN+rVV10": -0.05}}, {"quantity": "adsorption energy", "definition": "The energy of the path's start less that of the reactants apart. It's negative where the gas binds, before it reacts. Only places near the reacting sites were searched.", "eV": {"r²SCAN+rVV10": -1.06, "CCSD(T) on a cluster": -0.81, "HSE06-D3(BJ)": -0.91, "rev-vdW-DF2": -0.94, "RPBE": -0.27, "ωB97M-V on a cluster": -0.87}, "agreement": "The slab's 3 methods with dispersion agree on the sign, and span 0.15 eV, or 14% of r²SCAN+rVV10's value. RPBE, without dispersion, has the same sign as r²SCAN+rVV10.", "zero_point_term_to_add_eV": {"r²SCAN+rVV10": 0.16}}, {"quantity": "reaction energy", "definition": "The energy of the products apart less that of the reactants apart. It's negative where the step releases energy. The surface after was relaxed from this path's end, and may not be in its lowest form.", "eV": {"r²SCAN+rVV10": 0.09, "CCSD(T) on a cluster": 0.25, "HSE06-D3(BJ)": 0.24, "rev-vdW-DF2": 0.2, "RPBE": 0.56, "ωB97M-V on a cluster": 0.2}, "agreement": "The slab's 3 methods with dispersion agree on the sign, and span 0.15 eV. RPBE, without dispersion, has the same sign as r²SCAN+rVV10.", "zero_point_term_to_add_eV": {"r²SCAN+rVV10": 0.11}}, {"quantity": "reaction energy to the lowest product found", "definition": "The same equation's energy, to the lowest product of a separate search over sites and conformers, which a learned potential proposed and DFT relaxed. No path to that product was calculated. This case's series take this value. Its route or site: by a relay. In it O57 is bonded to H108 and Si53; Si81 is bonded to F105, O78, O85 and Cl101; F105 is bonded to Si81; H108 is bonded to O57.", "eV": {"r²SCAN+rVV10": -0.39, "HSE06-D3(BJ)": -0.22, "rev-vdW-DF2": -0.28, "RPBE": 0.07}, "agreement": "The slab's 3 methods with dispersion agree on the sign, and span 0.17 eV, or 44% of r²SCAN+rVV10's value. RPBE, without dispersion, has the opposite sign to r²SCAN+rVV10."}, {"quantity": "reaction energy before anything leaves", "definition": "The energy of the path's end less that of the reactants apart.", "eV": {"r²SCAN+rVV10": -0.6, "CCSD(T) on a cluster": -0.31, "HSE06-D3(BJ)": -0.38, "rev-vdW-DF2": -0.43, "RPBE": 0.47, "ωB97M-V on a cluster": -0.39}, "agreement": "The slab's 3 methods with dispersion agree on the sign, and span 0.22 eV, or 37% of r²SCAN+rVV10's value. RPBE, without dispersion, has the opposite sign to r²SCAN+rVV10.", "zero_point_term_to_add_eV": {"r²SCAN+rVV10": 0.19}}, {"quantity": "desorption energy of what leaves", "definition": "The energy of the products apart less that of the path's end. It includes the surface's relaxation afterwards, and no barrier to it was searched for. In r²SCAN+rVV10 its surface after the step lies 0.48 eV above the lowest product found, so a better way to the gas may need up to that much less.", "eV": {"r²SCAN+rVV10": 0.69, "CCSD(T) on a cluster": 0.56, "HSE06-D3(BJ)": 0.62, "rev-vdW-DF2": 0.63, "RPBE": 0.09, "ωB97M-V on a cluster": 0.59}, "agreement": "The slab's 3 methods with dispersion agree on the sign, and span 0.07 eV, or 10% of r²SCAN+rVV10's value. RPBE, without dispersion, has the same sign as r²SCAN+rVV10.", "zero_point_term_to_add_eV": {"r²SCAN+rVV10": -0.09}}], "rate_constants": {"about": "log₁₀ of rates in s⁻¹ over one saddle at one site, by harmonic transition-state theory. Each takes its method's energies, and r²SCAN+rVV10's quantum vibrations of the atoms that the zero-point terms cover, with those under 50 cm⁻¹ raised to that. The spread is that of the methods with dispersion. It isn't the whole error, since tunnelling, other paths, anharmonic motion and the other atoms' entropy are left out. None is given where a barrier is too low for the theory, or from a molecule that the method binds by under 3kT. They haven't been checked against measurements, and aren't rates of growth or etching.", "tables": [{"of": "From the path's start over saddle 2. The molecule can desorb instead, so this doesn't rank gases by how readily they react. The products lie above this saddle, so the whole step can be far slower.", "rates": [{"celsius": 25, "log10_per_second": {"r²SCAN+rVV10": 0.7, "CCSD(T) on a cluster": -2.2, "HSE06-D3(BJ)": -1.1, "rev-vdW-DF2": 0.6, "RPBE": -5.7, "ωB97M-V on a cluster": -0.6}, "spread_in_decades": 2.9}, {"celsius": 250, "log10_per_second": {"r²SCAN+rVV10": 5.0, "CCSD(T) on a cluster": 3.4, "HSE06-D3(BJ)": 4.1, "rev-vdW-DF2": 5.0, "RPBE": null, "ωB97M-V on a cluster": 4.3}, "spread_in_decades": 1.6}, {"celsius": 600, "log10_per_second": {"r²SCAN+rVV10": 7.4, "CCSD(T) on a cluster": 6.4, "HSE06-D3(BJ)": 6.8, "rev-vdW-DF2": 7.3, "RPBE": null, "ωB97M-V on a cluster": 6.9}, "spread_in_decades": 1.0}]}, {"of": "Backwards from the path's end over saddle 2. The molecule can desorb instead, so this doesn't rank gases by how readily they react.", "rates": [{"celsius": 25, "log10_per_second": {"r²SCAN+rVV10": 10.1, "CCSD(T) on a cluster": 8.0, "HSE06-D3(BJ)": 9.7, "rev-vdW-DF2": 10.9, "RPBE": null, "ωB97M-V on a cluster": 9.1}, "spread_in_decades": 2.9}, {"celsius": 250, "log10_per_second": {"r²SCAN+rVV10": 11.1, "CCSD(T) on a cluster": 9.9, "HSE06-D3(BJ)": 10.8, "rev-vdW-DF2": 11.5, "RPBE": null, "ωB97M-V on a cluster": 10.5}, "spread_in_decades": 1.6}, {"celsius": 600, "log10_per_second": {"r²SCAN+rVV10": 11.6, "CCSD(T) on a cluster": 10.9, "HSE06-D3(BJ)": 11.5, "rev-vdW-DF2": 11.9, "RPBE": null, "ωB97M-V on a cluster": 11.3}, "spread_in_decades": 1.0}]}]}, "notes": ["Where two minima follow each other on the path, the saddle between them wasn't located. They can differ in conformation or in bonding."], "states": {"about": "All of these are r²SCAN+rVV10's, unless a key names another method. An atom's number is its place in the cell, and a bonded neighbour is any atom within about 1.3 times the sum of the covalent radii, which at a saddle can be a mere contact. Energies count from the surface before the step, with any arriving gas far away. An imaginary wavenumber is from DFT's curvature along a direction that the optimiser's model gave, so its size is roughly a lower limit. Stiff vibrations are the harmonic ones above 1300 cm⁻¹, of the atoms around the reacting bonds alone. A slab's gap and edges are those of the whole thin slab at its k-points, surface states and underside included, so they aren't the material's own. Where a molecule has no bound empty level, its LUMO is a state of its box. The dipole is the whole cell's, and is positive where its positive end is on top. Bader's charges are from VASP's smooth valence density, in basins that critic2 found, and in tests lay up to 0.23 e from those of our DFT code (about 6% of Si's, and 10% of H's). ", "in_order": [{"state": "the surface before the step", "is": "a minimum", "lengths_Å": {"Si81–O78": 1.61}, "bonded_neighbours_Å": {"O78": "Si81 1.61, Si54 1.61", "Si81": "O85 1.61, O78 1.61, O57 1.62, Cl101 2.01"}, "bader_charges_e": {"O78": -1.63, "Si81": 3.18}, "gap_eV": {"r²SCAN+rVV10": 6.8, "HSE06-D3(BJ)": 7.76}, "band_edges_from_the_vacuum_eV": {"r²SCAN+rVV10": {"highest_filled": -8.57, "lowest_empty": -1.77}, "HSE06-D3(BJ)": {"highest_filled": -9.28, "lowest_empty": -1.51}}, "dipole_e_Å": -0.62, "angles_deg": {"Si81–O78–Si54": 141}}, {"state": "the first arriving gas", "is": "a molecule of HF", "lengths_Å": {"F105–H106": 0.92}, "stiff_vibrations_per_cm": [4055], "bonded_neighbours_Å": {"F105": "H106 0.92", "H106": "F105 0.92"}, "bader_charges_e": {"F105": -0.77, "H106": 0.77}, "homo_lumo_gap_eV": {"r²SCAN+rVV10": 9.72, "HSE06-D3(BJ)": 10.73}}, {"state": "the second arriving gas", "is": "a molecule of NH₃", "lengths_Å": {"N107–H108": 1.01}, "stiff_vibrations_per_cm": [1663, 1665, 3449, 3570, 3574], "bonded_neighbours_Å": {"N107": "H109 1.01, H108 1.01, H110 1.01", "H108": "N107 1.01"}, "bader_charges_e": {"N107": -1.23, "H108": 0.41}, "homo_lumo_gap_eV": {"r²SCAN+rVV10": 6.21, "HSE06-D3(BJ)": 6.75}}, {"state": "the path's start", "is": "a minimum", "energy_eV": -1.06, "lengths_Å": {"Si81–F105": 3.07, "N107–H106": 1.54, "O78–H108": 4.95, "F105–H106": 1.0, "N107–H108": 1.02, "Si81–O78": 1.61}, "stiff_vibrations_per_cm": [1652, 1655, 2600, 3442, 3557, 3570], "bonded_neighbours_Å": {"O78": "Si54 1.61, Si81 1.61", "Si81": "O85 1.61, O78 1.61, O57 1.63, Cl101 2.01", "F105": "H106 1.00", "H106": "F105 1.00", "N107": "H109 1.01, H108 1.02, H110 1.02", "H108": "N107 1.02"}, "bader_charges_e": {"O78": -1.62, "Si81": 3.19, "F105": -0.81, "H106": 0.71, "N107": -1.28, "H108": 0.46, "sum over the atoms from the gas": -0.01}, "gap_eV": {"r²SCAN+rVV10": 6.44, "HSE06-D3(BJ)": 7.46}, "dipole_e_Å": -0.24}, {"state": "saddle 1", "is": "a saddle", "energy_eV": -0.81, "lengths_Å": {"Si81–F105": 2.13, "N107–H106": 1.23, "O78–H108": 4.14, "F105–H106": 1.17, "N107–H108": 1.02, "Si81–O78": 1.63}, "angles_deg": {"H106–F105–Si81": 142, "O78–Si81–F105": 80, "F105–H106–N107": 174, "H108–N107–H106": 110, "N107–H108–O78": 85, "Si81–O78–H108": 97}, "stiff_vibrations_per_cm": [1367, 1464, 1489, 1661, 1671, 3415, 3518, 3566], "bonded_neighbours_Å": {"O78": "Si54 1.60, Si81 1.63", "Si81": "O85 1.63, O78 1.63, O57 1.68, Cl101 2.04, F105 2.13", "F105": "H106 1.17, Si81 2.13", "H106": "F105 1.17, N107 1.23", "N107": "H109 1.01, H110 1.02, H108 1.02, H106 1.23", "H108": "N107 1.02"}, "bader_charges_e": {"O78": -1.62, "Si81": 3.19, "F105": -0.81, "H106": 0.65, "N107": -1.32, "H108": 0.51}, "gap_eV": {"r²SCAN+rVV10": 6.15, "HSE06-D3(BJ)": 6.95}, "dipole_e_Å": 0.09}, {"state": "intermediate 1", "is": "a minimum", "energy_eV": -1.01, "lengths_Å": {"Si81–F105": 1.76, "N107–H106": 1.07, "O78–H108": 3.63, "F105–H106": 1.47, "N107–H108": 1.03, "Si81–O78": 1.66}}, {"state": "intermediate 2", "is": "a minimum", "energy_eV": -0.98, "lengths_Å": {"Si81–F105": 1.66, "N107–H106": 1.04, "O78–H108": 2.06, "F105–H106": 3.79, "N107–H108": 1.03, "Si81–O78": 1.68}}, {"state": "saddle 2", "is": "a saddle", "energy_eV": -0.4, "lengths_Å": {"Si81–F105": 1.61, "N107–H106": 1.02, "O78–H108": 1.17, "F105–H106": 2.46, "N107–H108": 1.37, "Si81–O78": 2.14}, "angles_deg": {"H106–F105–Si81": 103, "O78–Si81–F105": 77, "F105–H106–N107": 99, "H108–N107–H106": 108, "N107–H108–O78": 168, "Si81–O78–H108": 90}, "imaginary_wavenumber_per_cm": 420, "stiff_vibrations_per_cm": [1384, 1601, 1649, 1687, 3438, 3548, 3559], "bonded_neighbours_Å": {"O78": "H108 1.17, Si54 1.61, Si81 2.14", "Si81": "F105 1.61, O57 1.62, O85 1.64, O78 2.14, Cl101 2.10", "F105": "Si81 1.61", "H106": "N107 1.02", "N107": "H109 1.01, H106 1.02, H110 1.02", "H108": "O78 1.17"}, "bader_charges_e": {"O78": -1.52, "Si81": 3.19, "F105": -0.85, "H106": 0.49, "N107": -1.31, "H108": 0.61}, "gap_eV": {"r²SCAN+rVV10": 5.81, "HSE06-D3(BJ)": 6.75}, "dipole_e_Å": -0.4}, {"state": "the path's end", "is": "a minimum", "energy_eV": -0.6, "lengths_Å": {"Si81–F105": 1.58, "N107–H106": 1.01, "O78–H108": 1.02, "F105–H106": 2.45, "N107–H108": 1.69, "Si81–O78": 2.85}, "stiff_vibrations_per_cm": [1648, 1650, 2766, 3443, 3560, 3570], "bonded_neighbours_Å": {"O78": "H108 1.02, Si54 1.59", "Si81": "F105 1.58, O85 1.61, O57 1.62, Cl101 2.03", "F105": "Si81 1.58", "H106": "N107 1.01", "N107": "H109 1.01, H106 1.01, H110 1.02", "H108": "O78 1.02"}, "bader_charges_e": {"O78": -1.53, "Si81": 3.19, "F105": -0.85, "H106": 0.45, "N107": -1.27, "H108": 0.69}, "gap_eV": {"r²SCAN+rVV10": 6.3, "HSE06-D3(BJ)": 7.31}, "dipole_e_Å": -0.34}, {"state": "the surface after the step", "is": "a minimum", "lengths_Å": {"Si81–F105": 1.59, "O78–H108": 0.96, "Si81–O78": 2.91}, "stiff_vibrations_per_cm": [3810], "bonded_neighbours_Å": {"O78": "H108 0.96, Si54 1.61", "Si81": "F105 1.59, O85 1.60, O57 1.62, Cl101 2.02", "F105": "Si81 1.59", "H108": "O78 0.96"}, "bader_charges_e": {"O78": -1.49, "Si81": 3.19, "F105": -0.84, "H108": 0.69}, "gap_eV": {"r²SCAN+rVV10": 6.64, "HSE06-D3(BJ)": 7.59}, "band_edges_from_the_vacuum_eV": {"r²SCAN+rVV10": {"highest_filled": -8.4, "lowest_empty": -1.76}, "HSE06-D3(BJ)": {"highest_filled": -9.1, "lowest_empty": -1.51}}, "dipole_e_Å": -0.58}, {"state": "the leaving gas", "is": "a molecule of NH₃", "lengths_Å": {"N107–H106": 1.01}, "stiff_vibrations_per_cm": [1661, 1662, 3443, 3564, 3565], "bonded_neighbours_Å": {"H106": "N107 1.01", "N107": "H110 1.01, H109 1.01, H106 1.01"}, "bader_charges_e": {"H106": 0.39, "N107": -1.2}, "homo_lumo_gap_eV": {"r²SCAN+rVV10": 6.21, "HSE06-D3(BJ)": 6.76}}]}, "structures": {"about": "Positions in Å of the reacting groups and the atoms that hold them, with the vacuum along +z. The minima and saddles are r²SCAN+rVV10's. The slab is periodic in its plane, so two bonded atoms may be printed a cell apart.", "the path's start": "Si54 4.80 0.36 11.35; O57 7.44 -1.70 11.83; O78 6.05 0.42 12.35; Si81 7.32 -0.44 12.86; O85 8.69 0.39 12.82; Cl101 7.01 -1.11 14.73; F105 7.19 2.25 14.32; H106 6.73 2.93 14.90; N107 6.03 4.01 15.75; H108 5.04 3.77 15.85; H109 6.42 4.11 16.68; H110 6.08 4.91 15.30", "saddle 1": "Si54 4.86 0.33 11.35; O57 7.45 -1.69 11.91; O78 6.13 0.40 12.32; Si81 7.42 -0.36 12.94; O85 8.95 0.15 12.71; Cl101 7.10 -1.26 14.75; F105 7.47 1.45 14.06; H106 6.89 2.03 14.91; N107 6.37 2.74 15.77; H108 5.37 2.82 15.59; H109 6.52 2.37 16.70; H110 6.79 3.66 15.70", "saddle 2": "Si54 4.94 0.45 11.40; O57 7.57 -1.66 11.95; O78 6.26 0.70 12.30; Si81 7.61 -0.66 13.23; O85 8.63 0.60 12.95; Cl101 8.79 -1.49 14.77; F105 6.29 -0.80 14.13; H106 6.07 1.42 15.17; N107 6.51 1.98 14.45; H108 6.29 1.39 13.24; H109 6.13 2.92 14.50; H110 7.51 2.03 14.64", "the path's end": "Si54 4.89 0.56 11.38; O57 7.69 -1.78 12.10; O78 6.20 1.05 12.14; Si81 7.91 -0.85 13.40; O85 8.71 0.48 12.96; Cl101 8.98 -1.62 14.95; F105 6.50 -0.66 14.08; H106 6.12 1.45 15.28; N107 6.59 2.06 14.62; H108 6.27 1.45 13.07; H109 6.25 3.00 14.79; H110 7.58 2.06 14.85"}, "run_times": ["search for the lowest product with the learned potential PET-MAD and D3(BJ), 2 runs (106 to 110 atoms): 386 to 389 s each on 16 vCPUs (AMD EPYC).", "search for the step's paths with the learned potential PET-MAD and D3(BJ) (110 atoms): 4,180 s on 16 vCPUs (AMD EPYC).", "starts for a second search with the learned potential PET-MAD and D3(BJ) (110 atoms): 347 s on 8 vCPUs (AMD EPYC).", "searches for saddles and their ends with a learned potential, and not DFT (110 atoms): 137 s on one shared H100.", "single points on a second search's paths with the learned potential PET-MAD and D3(BJ) (110 atoms): 197 s on 4 vCPUs (AMD EPYC).", "first guesses at the step's saddles with the learned potential PET-MAD and D3(BJ) (106 atoms): 298 s on 16 vCPUs (AMD EPYC).", "relaxations with a learned potential, and not DFT (106 atoms): 38 s on one shared H100.", "checks of the proposed structures with the learned potential PET-MAD and D3(BJ) (106 atoms): 17 s on 8 vCPUs (AMD EPYC).", "search for adsorbed complexes with the learned potential PET-MAD and D3(BJ), 2 runs (110 atoms): 518 to 541 s each on 16 vCPUs (AMD EPYC).", "single points of a molecule or a capped cluster in HSE06-D3(BJ), ωB97M-V, r²SCAN+rVV10, in a triple-zeta basis, in PySCF, 9 runs (2 to 17 atoms): 8 to 163 s each on 8 vCPUs (AMD EPYC, Intel Xeon).", "CCSD(T) of a molecule or a capped cluster in a triple-zeta basis, with MP2 in a quadruple-zeta one, in PySCF, 4 runs (2 to 11 atoms): 7 to 135 s each on 8 vCPUs (AMD EPYC, Intel Xeon).", "CCSD(T) of a molecule or a capped cluster in a triple-zeta basis, with MP2 in a quadruple-zeta one, in PySCF, 5 runs (13 to 17 atoms): 211 to 682 s each on 16 vCPUs (AMD EPYC, Intel Xeon)."]}